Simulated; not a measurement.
{"fragment": "N2O", "formula": "N2O", "covered_by": "(MeCp)*, 3 in the cell, or 1.9 a nm²", "abbreviations": {"MeCp": "methylcyclopentadienyl, C6H7"}, "face": "Ir(111)", "about": "Part of a network of reactions for the thermal atomic layer deposition of Ir on itself. The slab was cut from the crystal at rev-vdW-DF2's lattice (a = 3.859 Å), and is 11.1 Å thick, with its lowest 67% of atoms held. In rev-vdW-DF2's tests of this slab with Cl, CO and an adatom, a finer k-mesh than the energies' moved an energy of adsorption by up to 0.02 eV (1.0%), a wider cell (where the site was the same) by 0.05 eV (2.3%), and more held layers by 0.06 eV (2.9%), where the percentages are of those energies' mean size.", "method": "Plane-wave PAW DFT in our DFT code. rev-vdW-DF2 made the structures and vibrations, from starts that learned potentials proposed, and r²SCAN+rVV10, optB88-vdW and RPBE are single points on those structures. optB88-vdW is close kin to rev-vdW-DF2, so their agreement shows little. RPBE has no dispersion, so it binds large fragments too weakly, to the slab and to each other. A star marks what is adsorbed. Energies are electronic, with no zero-point energy unless they say so. PET-MAD ran with D3 dispersion. The slab is Ir150, with its lowest 100 atoms held, in a cell of 1.61 nm² by 27.5 Å, with a dipole correction. Its k-mesh is 2×2 shifted for structures and 3×3 shifted for energies, which are extrapolated from a Gaussian smearing of 0.2 eV. Each energy had a search for lower electronic states. rev-vdW-DF2's also tested for a magnet, and the other methods have spin only where it found one. In a bond or a structure the slab's atoms are marked (s) and the layer's (l), and z is from the slab's highest atom under the layer alone. Atoms count as bonded within 1.22 times the sum of their covalent radii plus 0.1 Å, and hollows of different stacking aren't told apart. Wavenumbers are with the slab held still, so by the reduced mass the stretch of a bond to one of its atoms is too low, by up to about half where that atom is much the lighter. The layer is held still too, so the stretch of a heavy atom's bond to one of its light atoms can be several times too low. The layer's copies are spectators, and whatever the equation names is added to them. Every structure has that same count, which stay whole on the slab but are arranged anew, and its energy is taken against the layer alone, as its own search arranged it, which needn't be the lowest way. What is added can squeeze the spectators into the rest of a small cell, which can cost more than on a wide face at this coverage. Only a metal atom that is added, bare or in a complex, may bond to spectators, and not if one of its ligands is their like. Any other bond to one counts as another species, and so as another step. Whether such a layer would form, or last at a process's temperature, isn't tested here.", "the_layer_alone_in_rev-vdW-DF2": {"copies_by_their_bonds": {"C to 1 Ir (×5)": 3}}, "known_errors": ["Against 9 binding energies of H, O and small molecules on Ru, Rh and Ir, derived from measurements, the mean absolute error was 0.33 eV (29% of the mean size) in rev-vdW-DF2, 0.49 (43%) in r²SCAN+rVV10, 0.33 (29%) in optB88-vdW and 0.29 (25%) in RPBE. In rev-vdW-DF2, all of them were too strong. RPBE's error is mostly that of NH₃ and two alkanes, which it binds too weakly or not at all. In rev-vdW-DF2, 7 differences between them of over 0.2 eV (0.61 on average) were 25% off, and 100% had the right sign. So rev-vdW-DF2 missed our pass mark (0.2 eV and 25%, with differences under 50% off and 85% right in sign). Trends between faces are barely tested. No measured case had a halogen, a precursor or a large ligand, or was on Mo or a compound.", "That check is of clean faces. Among spectators only two values were checked, water's binding among O on Ru and CO's barrier to burning among O on Rh (with 0.44 of a layer, against the measured 0.5), and the mean absolute error was 0.18 eV (20% of the mean size) in rev-vdW-DF2, 0.33 (37%) in r²SCAN+rVV10, 0.18 (21%) in optB88-vdW and 0.27 (30%) in RPBE. These are too few for a pass.", "A lower arrangement may exist. A fragment that is no step's reactant has seldom had such a start.", "Of 161 random states and tops on covered faces, a search twice as long from another seed found one lower by over 0.1 eV for 29 (18%), by 1.12 eV at most, and only a higher one for 25. It found one for 1 of the 2 that had none.", "In 14 random cases with no spin in the narrower cells, VASP's r²SCAN+rVV10 gave the saddles' heights over their two ends within 0.008 eV of this program's on average (1.0% of their mean size), and 0.04 eV at worst."], "search": "The learned potential PET-MAD relaxed 56 starts, and then 32 changes to the lowest. The starts brought the free molecule down onto the layer or into a hole in it, or took its poses from the clean face, so a lower form may lie behind a barrier. Another learned potential relaxed the lowest again. DFT relaxed 5 of the proposed structures.", "reaction": "N2O(g) → N2O*", "its_energy_eV": {"covered": {"rev-vdW-DF2": -0.85, "r²SCAN+rVV10": -1.04, "optB88-vdW": -0.91, "RPBE": 0.12, "range": "1.16 eV, 159% of their mean size (0.19 eV without RPBE)", "signs": "differ, but only by RPBE's"}, "clean": {"rev-vdW-DF2": -0.56, "r²SCAN+rVV10": -0.74, "optB88-vdW": -0.59, "RPBE": 0.26}}, "rise_from_the_clean_face_eV": {"rev-vdW-DF2": -0.29, "r²SCAN+rVV10": -0.3, "optB88-vdW": -0.32, "RPBE": -0.14, "range": "0.18 eV, 69% of their mean size (0.03 eV without RPBE)", "signs": "agree"}, "entrance": "PET-MAD pressed the molecule through the layer onto the slab and lifted it off in several ways, and DFT relaxed only the highest point of the lowest one or two, with the height of its centre held and springs that keep its bonds from stretching far, which can raise it. A point whose layer then moved by over 0.8 Å is passed over, so the easiest way in may be lower. It lay 2.2 Å from the slab, and at -0.30 eV against the free molecule in rev-vdW-DF2. So no clear barrier over the gas was seen, but the potential may hide one further in. In rev-vdW-DF2 it takes 0.7 eV/Å to hold it there, so it's on a steep slope, and the top lies elsewhere. The layer moved by up to 0.4 Å in that relaxation, so a point further in may lie higher.", "in_rev-vdW-DF2": {"bonded": "N to 1 Ir; O to 1 Ir", "bonded_on_the_clean_face": "N to 1 Ir; O to 1 Ir", "bonds_to_the_slab_Å": {"N1–Ir(s)": [2.01], "O3–Ir(s)": [2.06]}, "own_bonds_Å": {"N1–N2": 1.21, "N2–O3": 1.37}, "bader_charge_e": -0.81, "bader_charges_e": {"N1": -0.34, "N2": 0.11, "O3": -0.57}, "work_function_eV": {"the_layer_alone": 4.01, "with_it": 4.29}, "wavenumbers_cm-1": "111 159 185 344 416 426 619 726 1504", "to_the_nearest_spectators_Å": ["N1–H(l) 2.17", "O3–H(l) 2.44", "N2–H(l) 3.38"], "structure_Å": "N1 0.00 0.00 1.89; N2 -0.54 0.89 2.52; O3 -1.19 1.93 1.92; Ir(s) 0.16 -0.27 -0.10; Ir(s) -1.22 2.06 -0.13; H(l) 0.41 -2.06 2.43; H(l) 0.91 3.11 2.35; H(l) -3.73 -0.18 2.78"}, "notes": ["Some of the clean face's values are from a cell of another width."], "run_times": ["a search for a fragment's layers with the learned potential PET-MAD (241 atoms): 2,875 s on 16 vCPUs (AMD EPYC).", "anneals by molecular dynamics, and relaxations with a learned potential, and not DFT (189 atoms): 151 s on one shared H100.", "relaxations with a learned potential, and not DFT, 2 runs (189 to 192 atoms): 1 to 2 s each on one shared H100.", "rev-vdW-DF2 relaxation of a slab in our DFT code, 10 runs (189 to 192 atoms): 233 to 626 s each on 16 vCPUs (AMD EPYC, Intel Xeon).", "a run of our DFT code that needed more memory, 4 runs (189 to 192 atoms): 253 to 425 s each on 16 vCPUs (AMD EPYC, Intel Xeon).", "rev-vdW-DF2 single point on a slab in our DFT code, with a search for lower electronic states, 4 runs (189 to 192 atoms): 670 to 916 s each on 32 vCPUs (AMD EPYC).", "a search for a fragment's poses with the learned potential PET-MAD (153 atoms): 1,184 s on 16 vCPUs (AMD EPYC).", "a search for a fragment's poses among spectators with the learned potential PET-MAD (192 atoms): 2,028 s on 16 vCPUs (Intel Xeon).", "r²SCAN+rVV10 single point on a slab in our DFT code, with a search for lower electronic states, 4 runs (189 to 192 atoms): 551 to 792 s each on 16 vCPUs (AMD EPYC).", "optB88-vdW single point on a slab in our DFT code, with a search for lower electronic states, 4 runs (189 to 192 atoms): 238 to 359 s each on 16 vCPUs (AMD EPYC).", "RPBE single point on a slab in our DFT code, with a search for lower electronic states, 4 runs (189 to 192 atoms): 181 to 256 s each on 16 vCPUs (AMD EPYC).", "rev-vdW-DF2 single point on a slab in our DFT code, with a search for lower electronic states, 2 runs (189 atoms): 160 to 169 s each on 16 vCPUs (AMD EPYC).", "rev-vdW-DF2 force constants of an adsorbate by finite differences in our DFT code (192 atoms): 838 s on 16 vCPUs (AMD EPYC).", "rev-vdW-DF2 relaxation with a molecule's height held in our DFT code, with the learned potential PET-MAD choosing the steps, 2 runs (192 atoms): 401 to 711 s each on 16 vCPUs (Intel Xeon)."]}